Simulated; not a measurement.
{"formula": "ScMnSi2", "space_group": "Pbam", "property": "surface energy and work function", "of": {"face": "(0 0 1)", "terminations": ["4 Si, with 2 Si at 1.19 Å beneath it as cut", "2 Si, with Sc2Mn3 at 0.80 Å beneath it as cut"]}, "method": {"name": "r²SCAN on a slab", "program": "dft", "known_error": "In our r²SCAN tests on four faces of Fe and Ni, work functions were 0.25 to 1.0 eV too low, and Fe's mean surface energy matched measurement; other magnets' are untested."}, "notes": ["The slab was started in the crystal's magnetic order, and no other was tried at the face.", "The surface stress is rough: in our test on one face of a metal, it went from 0.8 to 1.9 N/m with the mesh and the thickness.", "The moments are sizes, for each element's outermost atoms, however deep those lie. Each is within a sphere whose radius is about 0.4 of its atom's shortest bond, so a change in that bond at the face changes the value by that alone.", "The slab's two sides differ, so its energy and stress are their means, and any pair of numbers is in the order of the terminations.", "The slab is bare and stoichiometric. A learned potential (PET-OMat) chose its cut and starting positions, from which r²SCAN relaxed it, with its middle held. A reconstruction may have been missed, and no other thickness was tried.", "The remaining notes are on the crystal's structure and ground state.", "r²SCAN can give a metal moments that are too large, or that the real one lacks, and can choose the wrong order."], "values": {"mean_surface_energy_J_per_m2": 1.7, "work_function_eV": [4.91, 4.8], "mean_tensile_surface_stress_averaged_over_directions_N_per_m": -0.6, "outer_atoms_move_out_from_slab_middle_A": [{"Si": {"least": 0.06, "greatest": 0.22}}, {"Si": -0.02}], "moment_within_spheres_of_topmost_atoms_μB": [{"Mn": 2.67}, {"Mn": 3.44}], "their_moment_within_spheres_in_the_crystal_μB": [{"Mn": 2.4}, {"Mn": 2.4}]}, "structure": {"cell": {"a": 9.161, "b": 9.865, "c": 7.885}, "sites": [["Sc", "4g", 0.1657, 0.1772, 0], ["Sc", "8i", 0.174, 0.4514, 0.2466], ["Mn", "4e", 0, 0, 0.2411], ["Mn", "8i", 0.0832, 0.7471, 0.2529], ["Si", "4g", 0.0397, 0.6186, 0], ["Si", "4g", 0.1278, 0.8892, 0], ["Si", "4h", 0.0402, 0.6165, 0.5], ["Si", "4h", 0.1023, 0.9035, 0.5], ["Si", "8i", 0.1624, 0.1785, 0.3493]], "relaxed_in": "r²SCAN", "starting_structure": "a calculated one from the Materials Project", "slab": {"atoms": 96, "thickness_A": 15.8, "surface_cell": {"a": 9.16, "b": 9.87, "gamma": 90.0}}}, "ground_state": {"method": "r²SCAN", "program": "dft", "energy_above_hull_meV_per_atom": 7, "magnetic_order": "antiferromagnetic"}, "notes_on_the_results": {"notes": ["The cut breaks 13.3 Mn–Si (2.37 to 2.49 Å), 13.3 Sc–Si (2.85 to 2.90 Å) and 4.4 Si–Si (2.38 Å) bonds per nm², besides 4.4 Si–Si (2.82 Å) contacts, for the two new faces together."]}, "run_times": {"this_property": ["The learned potential PET-OMat, first guess at the structure, which DFT may not use (96 atoms): 12 s on 4 vCPUs (AMD EPYC).", "The learned potential PET-OMat, screening and relaxations of candidate slabs (at most 96 atoms, 1 face): 2.5 min on 16 vCPUs (AMD EPYC).", "r²SCAN relaxation in a fixed cell (96 atoms, 16 k-points, spin-polarised, cell with vacuum, 7 steps): 8.1 min on 16 vCPUs (AMD EPYC).", "r²SCAN single point, 2 runs (96 atoms, spin-polarised): 6.0 min (36 k-points, cell with vacuum) and 6.6 min (180 k-points) on 16 vCPUs (AMD EPYC).", "Together these used 6.2 vCPU-hours."]}}